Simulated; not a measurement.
{"formula": "Co2MnSi", "space_group": "Fm-3m", "property": "the formation energy and the cohesive energy", "method": {"name": "the RPA on formation and cohesion, starting from the crystal as relaxed in r²SCAN", "program": "VASP 6.6.1", "as_run": ["VASP calculated the energy by the RPA, with exact exchange, on r²SCAN's orbitals, for the structure that r²SCAN relaxed, and moved no atom."], "by_quantity": ["formation energy: RPA; from ferromagnetic hcp Co and α-Mn", "cohesive energy: RPA"], "in_general": "Exact exchange plus correlation in the random-phase approximation (RPA), on r²SCAN's orbitals, for the relaxed crystal, its elements and most free atoms, without vibrations. It takes metals and magnets. In our tests it missed 41 measured formation enthalpies by 0.05 eV per atom on average, and r²SCAN by 0.07. Twelve light insulators' cohesive energies were 0.1 to 0.4 eV per atom below the measurements in Goldzak et al. (2022). VASP gives the exchange and correlation energies. In a second check, our DFT code repeats them for the crystal and most elements, but no free atom. Our own scripts combine and extrapolate runs with several cutoffs, k-meshes, boxes and frozen cores.", "caveats": ["In our two tests on magnetic alloys the RPA was no surer than r²SCAN: both came within 0.02 eV per atom of CoPt's measured formation enthalpy, and bound FePt about 0.1 too strongly.", "The error is judged from the changes with the k-mesh and from tests against a second program. The cohesive energy's error also has an allowance for the free atoms, which is largest, and partly a guess, for an open d shell. Both errors leave out the RPA's own error.", "The RPA's orbitals, r²SCAN's and not PBEsol's, were chosen here partly because they matched measured energies and volumes slightly better, in tests that may have included this crystal."]}, "notes": ["VASP calculated the energy by the RPA, with exact exchange, on r²SCAN's orbitals, for the structure that r²SCAN relaxed, and moved no atom.", "In our two tests on magnetic alloys the RPA was no surer than r²SCAN: both came within 0.02 eV per atom of CoPt's measured formation enthalpy, and bound FePt about 0.1 too strongly.", "The energy of Co₂MnSi is raised by an estimated 0.02 eV per atom, in step with its pure elements' when their magnetism is taken from PBEsol's orbitals, which give truer moments.", "Each code has its own such shift, which cancels in a formation energy as far as the atoms keep their elements' moments.", "The error is judged from the changes with the k-mesh and from tests against a second program. The cohesive energy's error also has an allowance for the free atoms, which is largest, and partly a guess, for an open d shell. Both errors leave out the RPA's own error. The calculations went as far as 125 k-points for Co₂MnSi."], "structure": {"cell": {"a": 5.584}, "sites": [["Co", "8c", 0.25, 0.25, 0.25], ["Mn", "4a", 0, 0, 0], ["Si", "4b", 0.5, 0.5, 0.5]], "relaxed_in": "r²SCAN", "starting_structure": "a calculated one from the Materials Project"}, "values": {"formation_energy_by_the_RPA_in_eV_per_atom": "-0.36 (from ferromagnetic hcp Co and α-Mn)", "cohesive_energy_by_the_RPA_in_eV_per_atom": 4.2}, "notes_on_the_results": {"notes": ["Formation energy by the RPA: −0.36 ± 0.06 eV per atom, from ferromagnetic hcp Co (space group P6_3/mmc), α-Mn (space group I-43m) and Si (space group Fd-3m), whose energies were found beforehand. r²SCAN makes the moments of metallic Co too large, so the magnetic part of its energy is the RPA's on PBEsol's orbitals, which in VASP raises the metal's energy by 0.09 eV for each Co atom. That form of Mn is over our size limit for this set-up of the RPA, so its energy is taken as that of antiferromagnetic γ-Mn (space group I4/mmm), less the 64 meV per atom by which PBE puts that above it. r²SCAN makes the moments of metallic Mn too large, so the magnetic part of its energy is the RPA's on PBEsol's orbitals, which in VASP lowers the metal's energy by 0.03 eV for each Mn atom. Solid Co and Si are as r²SCAN+rVV10 relaxed them, and Mn as PBE did.", "r²SCAN itself gives a formation energy of −0.490 eV per atom, from ferromagnetic fcc Co (space group Fm-3m, lower in r²SCAN than its usual form) and antiferromagnetic δ-Mn (space group Im-3m, lower in r²SCAN than its usual form).", "Cohesive energy by the RPA: 4.20 ± 0.31 eV per atom, from free atoms, without zero-point motion. For comparison, it gives 4.2 ± 0.6 for ferromagnetic hcp Co, 2.46 for α-Mn and 4.46 for Si, in eV per atom.", "r²SCAN itself gives a cohesive energy of 4.83 eV per atom.", "Co₂MnSi was run with spin, in the magnetic order that it was relaxed in, and r²SCAN's orbitals give it up to 3.1 μB on an atom."], "on_the_method": {"uncertainty_of_the_calculation": {"formation energy": "0.06 eV per atom", "cohesive energy": "0.31 eV per atom"}}}, "run_times": {"this_calculation": ["Choice of k-meshes: 1 s on 4 vCPUs (AMD EPYC).", "VASP, r²SCAN ground state, 2 runs (4 atoms, spin-polarised): 30 s (3×3×3 k-mesh) and 3.4 min (18×18×18 k-mesh) on 16 vCPUs (AMD EPYC).", "VASP, RPA@r²SCAN total energy with its ground state (4 atoms, 3×3×3 k-mesh, 460 eV cutoff, all bands, 307 eV response cutoff, spin-polarised): 9.7 min on 16 vCPUs (AMD EPYC).", "VASP, EXX@r²SCAN energy with its ground state, 2 runs (4 atoms, 3×3×3 k-mesh, spin-polarised): 28 to 33 s each on 16 vCPUs (AMD EPYC).", "VASP, RPA@r²SCAN total energy at reduced cutoffs with its ground state, 2 runs (4 atoms, 380 eV cutoff, bands to 220 eV, 150 eV response cutoff, spin-polarised): 91 s (3×3×3 k-mesh) and 5.6 min (4×4×4 k-mesh) on 16 vCPUs (AMD EPYC).", "VASP, RPA@r²SCAN total energy at reduced cutoffs with its ground state (4 atoms, 5×5×5 k-mesh, 380 eV cutoff, bands to 220 eV, 150 eV response cutoff, spin-polarised): 4.8 min on 32 vCPUs (AMD EPYC).", "Together these used 8.3 vCPU-hours."]}}